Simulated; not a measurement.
{"formula": "CsCu3O2", "space_group": "P-3m1", "property": "Seebeck coefficient against doping and temperature", "of": {"carriers": "holes"}, "method": {"name": "Boltzmann equation at a constant relaxation time, on HSE06's bands with spin–orbit coupling, as our own script fitted them to its levels and r²SCAN's", "program": "The DFT code and BoltzTraP2 26.3.1", "known_error": "In our only tests with gaps over 1 eV in r²SCAN, on three oxides and TiCoSb, whose gaps reach 2.2 eV, it fell short of all 14 measured coefficients, typically by a third."}, "notes": ["BoltzTraP2 interpolated the bands from 184 k-points that symmetry leaves distinct, and misses further points near the edges by about 1 meV.", "Each mass is that of one parabolic band with as many holes and the same conductivity or Seebeck coefficient.", "While one sign of carrier conducts, the coefficient depends on how the relaxation time changes with energy, and not on its length. The second set of values has scattering in proportion to the density of states, which in doped crystals missed measurements by more, nearly always falling short, and sometimes had the wrong sign.", "Doping only moves the Fermi level in the static crystal's bands, which is crude at 10²¹ per cm³. Phonon drag and polarons are left out, and whether the crystal can be so doped or so heated isn't calculated.", "The remaining notes are on the crystal's structure and ground state.", "r²SCAN puts Cu's and Ag's filled d levels too high, so such a compound's gap is typically 0.8 to 1.5 eV too narrow, and can close."], "caution": "Some of these results are doubtful; see the notes after them.", "structure": {"cell": {"a": 5.106, "c": 5.59}, "sites": [["Cs", "1a", 0, 0, 0], ["Cu", "3f", 0.5, 0, 0.5], ["O", "2d", "1/3", "2/3", 0.3047]], "relaxed_in": "r²SCAN", "starting_structure": "a measured one from the Crystallography Open Database"}, "values": {"net_doping_per_cm3": [1e+18, 1e+19, 1e+20, 1e+21], "seebeck_coefficient_microvolt_per_K": {"300 K": [569, 373, 200, 78], "600 K": [691, 494, 301, 129], "900 K": [747, 548, 352, 166]}, "seebeck_coefficient_with_scattering_by_density_of_states_microvolt_per_K": {"300 K": [473, 279, 112, 57], "600 K": [604, 407, 222, 96], "900 K": [678, 481, 288, 127]}, "seebeck_coefficient_by_axis_microvolt_per_K": {"a": {"300 K": [570, 375, 202, 79], "600 K": [694, 496, 303, 130], "900 K": [748, 550, 354, 167]}, "c": {"300 K": [531, 334, 147, -3], "600 K": [607, 408, 212, 28], "900 K": [650, 451, 254, 65]}}, "conductivity_over_relaxation_time_1e18_per_ohm_m_s": {"300 K": [0.025, 0.25, 2.4, 21], "600 K": [0.022, 0.22, 2.2, 21], "900 K": [0.021, 0.21, 2.1, 20]}, "conductivity_over_relaxation_time_by_axis_1e18_per_ohm_m_s": {"a": {"300 K": [0.036, 0.36, 3.4, 31], "600 K": [0.033, 0.33, 3.2, 31], "900 K": [0.031, 0.31, 3.1, 30]}, "c": {"300 K": [0.0035, 0.034, 0.29, 0.88], "600 K": [0.0019, 0.018, 0.17, 0.71], "900 K": [0.0011, 0.011, 0.1, 0.57]}}, "fermi_level_below_the_valence_band_top_eV": {"300 K": [-0.1, -0.04, 0.03, 0.16], "600 K": [-0.27, -0.15, -0.02, 0.15], "900 K": [-0.46, -0.28, -0.1, 0.12]}, "conductivity_mass_in_electron_masses": {"300 K": [1.1, 1.1, 1.2, 1.3], "600 K": [1.3, 1.3, 1.3, 1.4], "900 K": [1.3, 1.3, 1.3, 1.4]}, "seebeck_mass_in_electron_masses": {"300 K": [1.8, 1.8, 2.1, 2.7], "600 K": [2.3, 2.3, 2.4, 2.5], "900 K": [2.4, 2.4, 2.4, 2.4]}, "highest_power_factor_over_relaxation_time_1e10_W_per_m_K2_s": {"300 K": 14, "600 K": 35, "900 K": 55}, "doping_at_that_power_factor_per_cm3": {"300 K": 6e+20, "600 K": 8e+20, "900 K": 1e+21}, "seebeck_coefficient_at_that_power_factor_microvolt_per_K": {"300 K": 104, "600 K": 145, "900 K": 166}, "gap_of_these_bands_eV": 2.75}, "ground_state": {"method": "r²SCAN", "program": "dft", "energy_above_hull_meV_per_atom": 0, "magnetic_order": "none"}, "notes_on_the_results": {"notes": ["The bands are r²SCAN's, corrected by a fit to HSE06's own levels at 46 k-points. Near the edges the fit misses a point that is left out of it by about 4 meV, on average.", "The bands have a gap of 2.75 eV, against a gap of 1.72 eV in r²SCAN with spin–orbit coupling.", "Within 0.3 eV of their top, the valence bands have maxima at A (one valley) and at A (one valley, 0.07 eV lower). Valleys with a barrier of under 15 meV between them count as one.", "The values without an axis are for grains of all orientations side by side. It can conduct under 5% as well along c as it does at best, so the coefficient there is of little use.", "The highest power factor is sought among the dopings of 10¹⁷ to 10²¹ per cm³ that give the coefficient the carriers' own sign, and leave the Fermi level within 0.5 eV of the gap. At 900 K it is still rising at one of those limits."]}, "run_times": {"this_property": ["r²SCAN+SOC single point with band energies, 2 runs (6 atoms, 100 k-points): 10 s (bands at 55 k-points) and 17 s (bands at 116 k-points) on 16 vCPUs (Intel Xeon).", "r²SCAN+SOC single point with band energies, 3 runs (6 atoms, 100 k-points): from 16 s (bands at 12 k-points) to 24 s (bands at 34 k-points) on 4 vCPUs (Intel Xeon), summing to 59 s.", "Gaussian-process model of a hybrid's correction to the bands, 3 runs: 1 s each on 4 vCPUs (AMD EPYC), summing to 3 s.", "HSE06+SOC single point with band energies, 2 runs (6 atoms, 48 k-points, light settings): 97 s (bands at 19 k-points) and 2.1 min (bands at 15 k-points) on 16 vCPUs (Intel Xeon).", "BoltzTraP2, band interpolation and Boltzmann transport (6 atoms, 4 bands, 184 irreducible k-points): 5 s on 4 vCPUs (AMD EPYC).", "BoltzTraP2, band interpolation and search for valleys (6 atoms, 4 bands, 184 irreducible k-points): 3 s on 4 vCPUs (AMD EPYC).", "Together these used 71 vCPU-minutes."]}}